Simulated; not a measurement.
{"formula": "MgTa5C6", "space_group": "C2/m", "property": "relaxed structure and formation energy", "method": {"name": "r²SCAN", "program": "dft", "known_error": "On alloys and other crystals with few anions or none in our tests, it missed measured formation enthalpies by 0.05 eV per atom and volumes by 1.5% on average. Its competing phases and elements may have used any of our builds. Put on one zero, their energies agreed within 0.13 meV per atom in nine of ten, but about one magnetic run in fifty ended in another state."}, "notes": ["A learned potential took the relaxation's first steps, and DFT finished it. No distortion of lower symmetry was looked for, except any that an order of spins or orbitals brings, so the crystal may be unstable against one.", "The values with spin–orbit coupling rest on a further run, with no atom moved. All the others leave it out.", "The hull is built from a list of measured and predicted phases of these elements, in the same method. Most of those were relaxed by a learned potential and then loosely by DFT, which in a few left the potential's cell as it was.", "In our tests the cohesive energies of 22 transition metals missed by 0.4 eV per atom on average, and a compound carries its elements' errors in proportion.", "The states at the Fermi level are averaged over about 0.1 eV.", "A label such as Ta1 counts that element's sites, in the structure's order.", "The formation energy is relative to hcp Mg, bcc Ta and graphite.", "Our list of phases has no other structure of this formula, so none was compared."], "structure": {"cell": {"a": 5.462, "b": 9.455, "c": 5.463, "beta": 109.48}, "sites": [["Mg", "2a", 0, 0, 0], ["Ta", "2d", 0, 0.5, 0.5], ["Ta", "4g", 0, 0.3336, 0], ["Ta", "4h", 0, 0.1622, 0.5], ["C", "4i", 0.2526, 0, 0.7498], ["C", "8j", 0.2466, 0.3317, 0.7457]], "relaxed_in": "r²SCAN", "before_relaxation": {"source": "a calculated one from the Alexandria database", "space_group": "C2/m", "cell": {"a": 5.48, "b": 9.493, "c": 5.486, "beta": 109.36}, "sites": [["Mg", "2a", 0, 0, 0], ["Ta", "2d", 0, 0.5, 0.5], ["Ta", "4g", 0, 0.3333, 0], ["Ta", "4h", 0, 0.1623, 0.5], ["C", "4i", 0.2519, 0, 0.75], ["C", "8j", 0.2469, 0.3318, 0.7461]]}}, "values": {"formation_energy_eV_per_atom": -0.578, "energy_above_hull_meV_per_atom": 0, "cohesive_energy_eV_per_atom": 7.84, "band_gap_eV": 0.0, "states_at_fermi_level_per_eV_per_atom": 0.22, "unenhanced_sommerfeld_coefficient_mJ_per_K2_per_mol_of_atoms": 0.53, "density_g_per_cm3": 12.5, "volume_Å3_per_atom": 11.08, "magnetic_order": "none", "formation_energy_with_spin_orbit_eV_per_atom": -0.572, "band_gap_with_spin_orbit_eV": 0.0, "states_at_fermi_level_with_spin_orbit_per_eV_per_atom": 0.23, "dimensions_of_bonding": 3, "is_polar": false, "nearest_neighbours_Å": {"Ta–C": 2.21, "Mg–C": 2.24}, "neighbours": {"Mg": "6 C (2 at 2.24 and 4 at 2.26 Å) [MgC₆ octahedron]", "Ta1": "6 C at 2.22 Å, 10 Ta (4 at 3.13, 4 at 3.15 and 2 at 3.19 Å) and 2 Mg at 3.15 Å [TaC₆ octahedron]", "Ta2": "6 C (2 at 2.22, 2 at 2.23 and 2 at 2.24 Å), 9 Ta (5 at 3.15, 2 at 3.16 and 2 at 3.18 Å) and 3 Mg at 3.15 Å [TaC₆ octahedron]", "Ta3": "6 C (2 at 2.21 and 4 at 2.23 Å), 10 Ta at 3.07 to 3.20 Å and 2 Mg at 3.13 Å [TaC₆ octahedron]", "C1": "5 Ta (2 at 2.21 and 3 at 2.22 Å) and 1 Mg at 2.24 Å", "C2": "5 Ta (1 at 2.22, 3 at 2.23 and 1 at 2.24 Å) and 1 Mg at 2.26 Å"}, "lowest_mixture_of_other_formulas": [{"formula": "TaC", "space_group": "Fm-3m", "share_of_atoms": 0.833, "formation_energy_eV_per_atom": -0.688, "structure_is_from": "the Materials Project"}, {"formula": "C", "share_of_atoms": 0.083}, {"formula": "Mg", "share_of_atoms": 0.083}], "energy_above_that_mixture_meV_per_atom": -5}, "notes_on_the_results": {"notes": ["Through its 6 C, Mg shares edges with 12 Ta, and corners with 6 Ta. Through their 6 C, Ta1 and Ta3 each share edges with 2 Mg and 10 Ta, and corners with 2 Mg and 4 Ta (Ta–C–Ta 178 to 179°). Through its 6 C, Ta2 shares edges with 3 Mg and 9 Ta, and corners with 6 Ta (Ta–C–Ta 178 to 179°).", "No lower state came from starting with parallel spins."]}, "run_times": {"relaxation_and_ground_state": ["The learned potential PET-MAD, first guess at the structure, which DFT may not use (12 atoms): 16 s on 4 vCPUs (AMD EPYC).", "r²SCAN single point, 2 runs (12 atoms): 10 s (294 k-points, light settings) and 13 s (80 k-points, spin-polarised) on 4 vCPUs (AMD EPYC).", "r²SCAN single point, 3 runs (12 atoms): from 8 s (294 k-points, spin-polarised, light settings) to 10 s (9×9×9 k-mesh) on 16 vCPUs (AMD EPYC), summing to 26 s.", "r²SCAN relaxation, 2 runs (12 atoms): 11 s (288 k-points, 5 steps) and 14 s (9×9×9 k-mesh, 4 steps) on 16 vCPUs (AMD EPYC).", "r²SCAN single point with band energies (12 atoms, 7×7×7 k-mesh, bands at 476 k-points): 12 s on 16 vCPUs (AMD EPYC).", "r²SCAN single point with density of states (12 atoms, 135 k-points, 1,080-point k-mesh for the density of states): 8 s on 16 vCPUs (AMD EPYC).", "r²SCAN+SOC single point with density of states (12 atoms, 135 k-points, 1,080-point k-mesh for the density of states): 28 s on 16 vCPUs (AMD EPYC).", "Together these used 29 vCPU-minutes."]}}